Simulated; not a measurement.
{"formula": "RuIrF6", "space_group": "R-3", "property": "Bader charges", "method": {"name": "r²SCAN, with Bader's analysis of the density", "program": "our DFT code", "known_error": "In our tests on over 100 crystals, our DFT code's and VASP's mean charges of an element differed by 0.01 e in the median, and by about 0.3 e at most, in perchlorates, where our DFT code's match a calculation with all the electrons."}, "notes": ["A Bader charge is not an oxidation state: in a salt it's usually smaller, and in an alloy it also counts how the atoms share the space.", "Our own script averages the atoms' charges, and gives any maximum of the density on a bond between two like atoms of a non-metal or metalloid to those atoms.", "The values leave out spin–orbit coupling.", "The remaining notes are on the crystal's structure and ground state.", "The magnetic orders were compared without spin–orbit coupling, which is strong on Ru, and can change which is lowest.", "r²SCAN can choose the wrong magnetic order, or give one to a crystal that really has none."], "caution": "The crystal's structure or ground state is in some doubt; see the notes after the results.", "structure": {"cell": {"a": 4.968, "c": 13.674}, "sites": [["Ru", "3a", 0, 0, 0], ["Ir", "3b", 0, 0, 0.5], ["F", "18f", 0.0036, 0.3388, 0.7511]], "relaxed_in": "r²SCAN", "starting_structure": "a calculated one from the Alexandria database"}, "values": {"mean_charges_e": {"Ru": 1.83, "Ir": 1.81, "F": -0.61}, "mean_basin_volumes_Å3": {"Ru": 12.1, "Ir": 13.6, "F": 12.0}}, "ground_state": {"method": "r²SCAN", "program": "our DFT code", "energy_above_hull_meV_per_atom": 20, "magnetic_order": "ferromagnetic", "kind_of_order_is_decided_in_this_method": false}, "notes_on_the_results": {"notes": ["The remaining notes are on the crystal's structure and ground state.", "The magnetic order is undecided, since the lowest states are too close to rank with confidence.", "Without a U, the gap in r²SCAN of a compound with moments on an open d shell can be several times too narrow."]}, "run_times": {"this_property": ["Our DFT code, r²SCAN single point with Bader charges (8 atoms, 432 k-points, spin-polarised): 31 s on 4 vCPUs (AMD EPYC)."]}}